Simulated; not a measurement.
{"formula": "Au2InGaO6", "space_group": "C2/c", "property": "band gap", "method": {"name": "HSE06, without phonons or spin–orbit coupling, but for the values that name the coupling", "program": "dft", "known_error": "In our one test on a compound with trivalent Cu, Ag or Au, the mixed-valent AgO, HSE06's gap was a few tenths of an eV narrower than the measured one, though it often overstates other metals' gaps between d levels."}, "notes": ["If this gap lies between the filled and the empty d levels of Au, excitations within that shell can absorb light far below it.", "HSE06's band edges were sought on its k-mesh, at points where the ground state's bands lie at or near their edges, and where its own levels pointed to a narrower gap. So a place that symmetry doesn't fix is usually taken from those bands, and is only rough.", "The change that spin–orbit coupling makes to the gap is from HSE06 made self-consistent with it.", "Coordinates of k are in the reciprocal axes of the conventional cell."], "structure": {"cell": {"a": 11.947, "b": 7.263, "c": 5.69, "beta": 105.08}, "sites": [["Au", "8f", 0.2474, 0.1362, 0.2535], ["In", "4e", 0, 0.8486, 0.25], ["Ga", "4e", 0, 0.3897, 0.25], ["O", "8f", 0.0779, 0.1868, 0.1329], ["O", "8f", 0.0845, 0.4175, 0.6203], ["O", "8f", 0.1807, 0.1146, 0.7338]], "relaxed_in": "r²SCAN", "starting_structure": "a calculated one from the Alexandria database"}, "values": {"band_gap_eV": 2.72, "gap_type": "indirect", "valence_top_at": "zone-boundary point k = (0, 0, 0.5)", "conduction_bottom_at": "near k = (0.69, 0, −0.01)", "least_direct_gap_eV": 2.78, "least_direct_gap_at": "near k = (0.69, 0, −0.01)", "band_gap_with_spin_orbit_eV": 2.72, "least_direct_gap_with_spin_orbit_eV": 2.78}, "ground_state": {"method": "r²SCAN", "program": "dft", "energy_above_hull_meV_per_atom": 69, "band_gap_eV": 1.46, "band_gap_with_spin_orbit_eV": 1.45, "magnetic_order": "none"}, "notes_on_the_results": {"notes": ["In hindsight, the test on AgO probably shows no error of HSE06's."]}, "run_times": {"this_property": ["HSE06 single point with band energies, 2 runs (20 atoms): 21 s (3×3×3 k-mesh, bands at 3 k-points) and 51 s (64 k-points, bands at 2 k-points) on 16 vCPUs (AMD EPYC).", "HSE06+SOC single point with band energies (20 atoms, 3×3×3 k-mesh, bands at 3 k-points): 1.8 min on 32 vCPUs (AMD EPYC).", "Together these used 76 vCPU-minutes."]}}